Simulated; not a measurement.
{"formula": "La2Cr2Ge2N", "space_group": "C2/m", "property": "electric field gradients and quadrupole couplings", "method": {"name": "r²SCAN", "program": "dft", "known_error": "In our tests on 74 crystals, none a known magnet or with a U, 83 quadrupole couplings lay typically 10% from the measured ones, but small ones can be far off, and in four salts with nearly degenerate d orbitals Fe's Mössbauer splittings were mostly 1.6 to 3 times too large."}, "notes": ["The gradients are for atoms at rest. Vzz is the tensor's principal value of largest size. A coupling is the size of eQVzz/h, for the isotope's tabulated quadrupole moment Q (Stone, IAEA, INDC(NDS)-0833, 2021).", "The gradients are those of the magnetic state, whose order, uneven filling of the orbitals or slight distortion can give a site a gradient or an asymmetry that the structure's symmetry forbids. Where it makes a site's atoms differ, the largest is given. An NQR line leaves out the hyperfine field of that order, which would split it.", "The remaining notes are on the crystal's structure and ground state.", "r²SCAN can give a metal moments that are too large, or that the real one lacks, and can choose the wrong order."], "caution": "Some of these results are doubtful; see the notes after them.", "values": {"sites": {"La": {"Vzz_1e21_V_per_m2": -4.93, "asymmetry": 0.7, "isotope": "139La", "quadrupole_coupling_size_MHz": 24.5, "highest_NQR_line_MHz": 4.99}, "Cr": {"Vzz_1e21_V_per_m2": -3.41, "asymmetry": 0.52, "isotope": "53Cr", "quadrupole_coupling_size_MHz": 12.4, "highest_NQR_line_MHz": 6.45}, "Ge": {"Vzz_1e21_V_per_m2": 11.3, "asymmetry": 0.19, "isotope": "73Ge", "quadrupole_coupling_size_MHz": 53.5, "highest_NQR_line_MHz": 8.9}, "N": {"Vzz_1e21_V_per_m2": -0.56, "asymmetry": 0.11, "Vzz_axis": "along a (towards a neighbouring Cr)", "isotope": "14N", "quadrupole_coupling_size_MHz": 0.275, "highest_NQR_line_MHz": 0.214}}}, "structure": {"cell": {"a": 11.395, "b": 4.004, "c": 7.425, "beta": 127.16}, "sites": [["La", "4i", 0.4345, 0, 0.7166], ["Cr", "4i", 0.1995, 0, 0.0776], ["Ge", "4i", 0.1427, 0, 0.6795], ["N", "2a", 0, 0, 0]], "relaxed_in": "r²SCAN", "starting_structure": "a guess, made by putting other elements into a known structure and scaling its cell"}, "ground_state": {"method": "r²SCAN", "program": "dft", "energy_above_hull_meV_per_atom": 6, "magnetic_order": "antiferromagnetic"}, "notes_on_the_results": {"notes": ["By Löwdin's projections, N's p orbital along the axis of Vzz holds 1.42 electrons, and the two across it 1.38 each on average. These counts move charge from anions to cations, so they compare only between sites with like neighbours, and to about 0.03 electron. In our tests an imbalance of under 0.2 electron followed the gradient poorly.", "At La, Cr and Ge, a coarser mesh of k-points may change the gradient by up to a quarter, or by 0.04 × 10²¹ V/m² where it is small."]}, "run_times": {"this_property": ["r²SCAN single point with electric field gradients, 2 runs (7 atoms, spin-polarised): 2.0 min (1,536 k-points) and 5.4 min (3,267 k-points) on 16 vCPUs (AMD EPYC).", "r²SCAN single point (7 atoms, 672 k-points, spin-polarised): 76 s on 16 vCPUs (AMD EPYC).", "Together these used 2.3 vCPU-hours."]}}